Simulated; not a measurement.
{"formula": "MnP4", "space_group": "Cc", "property": "point defect", "of": {"defect": "C on P's site", "site": ["P", "4a", 0.2885, 0.0555, 0.5215]}, "method": {"name": "HSE06 supercell at one k-point, with the atoms held where r²SCAN left them after a search in PBEsol, and corrected for its size", "program": "VASP 6.6.1, with our DFT code for the band gap and the permittivities, and pydefect 0.10.1 for the correction", "known_error": "Only two deep acceptors' levels were checked, which were 0.06 and 0.13 eV deeper than measured."}, "caution": "Some of these results are doubtful; see the notes after them.", "values": {"host_band_gap_eV": 1.72, "stable_charges": null, "transition_levels": null}, "structure": {"cell": {"a": 5.096, "b": 10.503, "c": 10.859, "beta": 93.82}, "sites": [["Mn", "4a", 0, 0.1, 0], ["Mn", "4a", 0.2184, 0.2278, 0.2217], ["P", "4a", 0.0186, 0.1156, 0.7875], ["P", "4a", 0.0303, 0.4183, 0.7624], ["P", "4a", 0.1873, 0.4498, 0.9573], ["P", "4a", 0.1951, 0.2467, 0.4405], ["P", "4a", 0.2885, 0.0555, 0.5215], ["P", "4a", 0.3033, 0.2533, 0.021], ["P", "4a", 0.4135, 0.1199, 0.7113], ["P", "4a", 0.425, 0.4276, 0.6966]], "relaxed_in": "r²SCAN", "starting_structure": "a calculated one from the Materials Project"}, "ground_state": {"method": "r²SCAN", "program": "our DFT code", "energy_above_hull_meV_per_atom": 0, "magnetic_order": "none"}, "notes_on_the_results": {"notes": ["Charges from +1 to −1 were calculated, in a supercell of 80 atoms whose images lie 10.2 Å apart. There, at one mean-value k-point, away from Γ, VASP relaxed ten defect structures with PBEsol, and then, with r²SCAN, the best at each charge that the defect held. A relaxation stops, often at its first step in the second functional, once it is predicted to gain under 4 meV more in the first or 8 meV in the second, and that gain is counted. One that runs out of steps may have up to 50 meV left. The size correction (after Kumagai and Oba) uses a static permittivity of 20 to 23 by axis. Of three sites it is on the one that is lowest at a charge of −1, by 0.07 and 0.97 eV in PBEsol. Its other charges were started only there, and on another site its levels may differ. Of the eight sites that P has, only three were calculated.", "VASP then ran HSE06 on two of the defect's structures and on the perfect cell, with the atoms held. Those are the states that were stable in r²SCAN or might become so, and the hybrid hasn't tested any other charge. The valence-band top is the perfect cell's highest level, moved by r²SCAN's step from its k-point to the true top, and the gap of 1.7 eV is HSE06's by our DFT code.", "The defect seems to be neutral at every Fermi level, with no level found in the gap. No positive state was found to be stable in the gap. No negative state was found to be stable in the gap.", "Counting from the valence-band top, the study from r²SCAN's energies, in the same gap, has (0/−1) at 1.03 eV.", "At a charge of 0, with one unpaired electron, it has 3 P at 1.87 to 1.92 Å and 1 Mn at 2.35 Å, where P had 3 P at 2.19 to 2.23 Å and 1 Mn at 2.20 Å.", "At a charge of 0, HSE06 leaves a force of 1.3 eV/Å, net of any in the perfect cell, on an atom, so that state might gain up to some tenths of an eV by relaxing.", "At a charge of 0 the host's own atoms have taken moments in the hybrid, which the runs without spin lack. That can make it far too stable, so these levels and energies can't be trusted.", "In our runs such a defect very seldom keeps an odd electron at every Fermi level, so another stable charge and its level may well have been missed. Only the nearest neighbours are listed, so longer bonds may be left out.", "Another form of this crystal is 1 meV per atom lower, so this one may be unstable to a distortion that this supercell can't hold.", "The remaining notes are on the crystal's structure and ground state.", "At its size, the gap in r²SCAN is typically 20 to 40% too narrow, by our tests, and can be under half the real one."]}, "run_times": {"this_property": ["Our DFT code, r²SCAN single point (20 atoms, 40 k-points): 15 s on 4 vCPUs (Intel Xeon 6975P-C).", "Our DFT code, HSE06 single point with band energies (20 atoms, 75 k-points, bands at 4 k-points): 14 min on 16 vCPUs (Intel Xeon).", "Our DFT code, r²SCAN single point with band energies (20 atoms, 75 k-points, bands at 4 k-points): 18 s on 4 vCPUs (Intel Xeon 6975P-C).", "Our DFT code, r²SCAN DFPT Γ-point phonons, permittivity and Born charges with their ground state (20 atoms, 144 k-points, further k-points of its own for the field's response): 8 s on one H100 GPU.", "pydefect, finite-size charge corrections, 10 runs: 2 to 5 s each on 4 vCPUs (AMD EPYC), summing to 28 s.", "Its runs, timed or not, include those on the perfect crystal, and the semilocal search for the defect's structures."]}}